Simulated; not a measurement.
{"formula": "LaYCo17", "space_group": "R3m", "property": "electric field gradients and quadrupole couplings", "method": {"name": "r²SCAN", "program": "dft", "known_error": "In our tests on 74 crystals, none a known magnet or with a U, 83 quadrupole couplings lay typically 10% from the measured ones, but small ones can be far off, and in four salts with nearly degenerate d orbitals Fe's Mössbauer splittings were mostly 1.6 to 3 times too large."}, "notes": ["The gradients are for atoms at rest. Vzz is the tensor's principal value of largest size. A coupling is the size of eQVzz/h, for the isotope's tabulated quadrupole moment Q (Stone, IAEA, INDC(NDS)-0833, 2021). A site's number counts its element's sites in the structure's order.", "The gradients are those of the magnetic state, whose order, uneven filling of the orbitals or slight distortion can give a site a gradient or an asymmetry that the structure's symmetry forbids. Where it makes a site's atoms differ, the largest is given. An NQR line leaves out the hyperfine field of that order, which would split it.", "The remaining notes are on the crystal's structure and ground state.", "r²SCAN puts the magnetic metals Cr, Fe and Co too low in energy beside many of their compounds, so one that has been made can seem unstable, most of all where that element is among its competing phases.", "r²SCAN can give a metal moments that are too large, or that the real one lacks, and can choose the wrong order."], "caution": "Some of these results are doubtful; see the notes after them.", "structure": {"cell": {"a": 8.332, "c": 12.175}, "sites": [["La", "3a", 0, 0, -0.0001], ["Y", "3a", 0, 0, 0.3125], ["Co", "3a", 0, 0, 0.5592], ["Co", "3a", 0, 0, 0.7476], ["Co", "9b", 0.1644, 0.8356, 0.8328], ["Co", "9b", 0.1657, 0.8343, 0.486], ["Co", "9b", 0.1693, 0.8307, 0.1473], ["Co", "18c", 0.0478, 0.3805, 0.3209]], "relaxed_in": "r²SCAN", "starting_structure": "a guess, made by putting other elements into another crystal's structure, and relaxing or resizing it with learned potentials"}, "values": {"sites": {"La": {"Vzz_1e21_V_per_m2": 4.26, "asymmetry": 0.0, "isotope": "139La", "quadrupole_coupling_size_MHz": 21.2, "highest_NQR_line_MHz": 4.55}, "Y": {"Vzz_1e21_V_per_m2": 3.79, "asymmetry": 0.0}, "Co1": {"Vzz_1e21_V_per_m2": 6.25, "asymmetry": 0.0, "Vzz_axis": "along c (towards a neighbouring Co)", "isotope": "59Co", "quadrupole_coupling_size_MHz": 63.5, "highest_NQR_line_MHz": 13.6}, "Co2": {"Vzz_1e21_V_per_m2": 6.17, "asymmetry": 0.0, "Vzz_axis": "along c (towards a neighbouring Co)", "isotope": "59Co", "quadrupole_coupling_size_MHz": 62.6, "highest_NQR_line_MHz": 13.4}, "Co3": {"Vzz_1e21_V_per_m2": -4.21, "asymmetry": 0.64, "Vzz_axis": "at right angles to c", "isotope": "59Co", "quadrupole_coupling_size_MHz": 42.8, "highest_NQR_line_MHz": 8.77}, "Co4": {"Vzz_1e21_V_per_m2": 6.9, "asymmetry": 0.69, "Vzz_axis": "at 71° to its shortest bond (to Co)", "isotope": "59Co", "quadrupole_coupling_size_MHz": 70.1, "highest_NQR_line_MHz": 14.3}, "Co5": {"Vzz_1e21_V_per_m2": -6.81, "asymmetry": 0.66, "Vzz_axis": "at right angles to c", "isotope": "59Co", "quadrupole_coupling_size_MHz": 69.2, "highest_NQR_line_MHz": 14.1}, "Co6": {"Vzz_1e21_V_per_m2": -2.77, "asymmetry": 0.82, "Vzz_axis": "at 25° to its shortest bond (to Co)", "isotope": "59Co", "quadrupole_coupling_size_MHz": 28.1, "highest_NQR_line_MHz": 5.59}}}, "ground_state": {"method": "r²SCAN", "program": "dft", "energy_above_hull_meV_per_atom": 20, "magnetic_order": "ferromagnetic"}, "notes_on_the_results": {"notes": ["By Löwdin's projections, Co1's d orbitals hold 7.76 electrons, and dxy + dx²−y² − (dxz + dyz)/2 − dz² is +0.14, with z along the axis of Vzz; Co4's d orbitals hold 7.76 electrons, and dxy + dx²−y² − (dxz + dyz)/2 − dz² is +0.09, with z along the axis of Vzz; Co5's d orbitals hold 7.74 electrons, and dxy + dx²−y² − (dxz + dyz)/2 − dz² is −0.07, with z along the axis of Vzz. These counts move charge from anions to cations, so they compare only between sites with like neighbours, and to about 0.03 electron. A positive imbalance makes Vzz more positive, but uneven p orbitals, which aren't counted, often outweigh it.", "At La and Y, a coarser mesh of k-points may change the gradient by up to a quarter, or by 0.04 × 10²¹ V/m² where it is small.", "Where the asymmetry is near 1, Vzz's sign and axis say little."]}, "run_times": {"this_property": ["r²SCAN single point with electric field gradients, 2 runs (19 atoms, spin-polarised): 2.5 min (400 k-points) and 6.6 min (864 k-points) on 16 vCPUs.", "r²SCAN single point (19 atoms, 400 k-points, spin-polarised): 2.4 min on 16 vCPUs (AMD EPYC).", "Together these used 3.1 vCPU-hours."]}}